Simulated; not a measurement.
{"material": "amorphous Fe₅₀Sn₅₀", "nominal_atomic_percent": {"Fe": 50.0, "Sn": 50.0}, "how_its_cells_were_made": "The learned potential PET-OMat-S 1.0 cooled 4 melts of about 100 atoms (starting temperature 1200 to 1300 K) at 9.4 to 10 K/ps, with its pressure corrected to DFT's, to 45% of their starting temperature, and then to 300 K in a few ps. VASP, in r²SCAN at one k-point, with collinear spin from a ferromagnetic start, then relaxed each glass's atoms and volume at 0 K. So fast a quench leaves more disorder than a real glass has, and the composition may really crystallise or unmix.", "caution": "Some of these results are doubtful; see the notes after them.", "cell": "Number 4 of 4. One cell's values scatter about the glass's.", "atoms_in_the_cell": {"Fe": 50, "Sn": 50}, "structure": {"method": "A learned potential's quench, relaxed in r²SCAN by VASP.", "cubic_cell_side_angstrom": 12.42, "positions_angstrom": {"Fe": [[11.71, 8.41, 6.9], [0.79, 10.4, 8.2], [6.1, 0.47, 4.87], [3.25, 10.09, 11.77], [11.96, 0.28, 9.06], [6.6, 11.77, 10.53], [7.44, 8.31, 6.86], [11.73, 8.72, 1.82], [3.56, 10.59, 6.66], [9.41, 5.74, 0.68], [4.48, 0.52, 6.64], [1.62, 11.6, 5.69], [11.67, 10.86, 10.57], [1.54, 11.74, 10.56], [1.26, 9.26, 10.48], [7.11, 5.04, 0.64], [9.83, 4.28, 8.76], [1.46, 7.95, 0.22], [10.81, 10.67, 8.18], [11.85, 8.3, 4.36], [5.34, 9.72, 10.45], [5.11, 11.5, 8.46], [7.35, 9.11, 4.48], [8.31, 1.22, 5.72], [3.18, 10.15, 9.2], [9.52, 9.59, 10.31], [5.42, 11.26, 0.16], [11.64, 10.58, 5.85], [9.54, 8.33, 8.1], [12.29, 0.34, 6.72], [11.84, 6.52, 0.48], [6.14, 2.92, 1.43], [10.34, 2.23, 9.9], [1.44, 7.73, 8.43], [5.42, 0.69, 2.16], [9.61, 8.18, 0.58], [8.64, 3.19, 1.15], [8.27, 2.38, 8.48], [4.02, 12.12, 10.61], [11.69, 8.55, 9.33], [10.47, 6.88, 2.7], [5.0, 1.38, 12.17], [8.04, 11.64, 4.22], [11.59, 8.67, 11.74], [6.17, 10.72, 6.12], [10.03, 1.04, 7.46], [7.06, 0.27, 7.5], [0.6, 6.7, 10.6], [7.45, 8.2, 9.47], [7.45, 10.35, 8.68]], "Sn": [[6.23, 10.62, 2.6], [11.65, 6.08, 8.08], [2.51, 2.0, 10.89], [8.33, 3.81, 11.0], [3.06, 0.04, 0.96], [5.01, 5.66, 2.35], [4.54, 2.72, 3.62], [7.39, 9.48, 12.03], [5.7, 1.68, 9.49], [7.55, 7.52, 2.08], [10.61, 0.46, 4.6], [9.78, 6.86, 10.59], [1.63, 8.86, 5.92], [9.55, 7.62, 5.43], [2.34, 0.21, 8.18], [11.26, 4.26, 2.0], [12.18, 1.2, 11.59], [8.87, 10.75, 6.48], [6.13, 6.62, 11.09], [10.06, 10.86, 0.39], [7.83, 5.88, 8.04], [2.41, 4.91, 4.23], [1.14, 1.62, 4.66], [11.81, 5.4, 4.81], [9.6, 3.56, 6.17], [0.51, 10.68, 3.46], [4.69, 4.06, 11.91], [6.22, 6.47, 5.15], [3.93, 8.55, 1.47], [2.09, 5.37, 0.32], [5.13, 8.76, 7.95], [11.55, 4.33, 11.18], [9.81, 9.85, 3.32], [7.75, 1.77, 3.21], [0.82, 10.55, 0.48], [1.92, 4.61, 9.25], [2.94, 2.98, 6.7], [3.35, 7.6, 10.54], [9.12, 12.29, 9.7], [4.57, 8.93, 4.61], [12.15, 2.79, 7.95], [5.07, 4.59, 8.74], [6.19, 2.79, 6.36], [8.39, 4.85, 3.27], [3.39, 6.35, 6.84], [10.6, 1.28, 1.69], [3.7, 11.95, 4.12], [7.59, 0.89, 0.1], [1.38, 7.41, 2.86], [1.47, 2.64, 1.87]]}}, "density": {"method": "The volume that VASP's r²SCAN gave after the learned potential's quench.", "known_error": "Against 31 measured amorphous metals it was 3% high on average, and its root-mean-square error in a change was 9%.", "g_per_cm3": 7.57}, "notes_on_the_results": {"caution": ["Some or all of this alloy's cells have partly unmixed, into domains about as wide as a cell. So the values can depend on the cell's size, and needn't be a uniform glass's."]}}